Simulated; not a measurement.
{"formula": "CaMgAg2Al2", "space_group": "P-3m1", "property": "plasma frequency and Fermi velocity", "method": {"name": "r²SCAN", "program": "The DFT code and BoltzTraP2 26.3.1", "known_error": "In our tests on 28 metals, its plasma frequencies missed the measured ones by 13% in the median and were mostly too high, most of all in the magnets Fe and FeSn, at 1.7 and 2.6 times the measured."}, "notes": ["BoltzTraP2 interpolated the bands from 506 irreducible k-points. The sums over the Fermi surface are at 300 K, without spin–orbit coupling. The plasma frequency is Drude's, unscreened. All electrons are taken to have one mean free path λ, which isn't calculated. Correlations that make electrons heavier are left out."], "values": {"plasma_frequency_eV": 5.92, "rms_fermi_velocity_1e5_m_per_s": 8.48, "resistivity_times_mean_free_path_1e-16_ohm_m2": 12.6, "lowest_plasma_frequency_eV": 3.88, "highest_plasma_frequency_eV": 6.71, "resistivity_times_mean_free_path_along_best_axis_1e-16_ohm_m2": 10.3, "resistivity_times_mean_free_path_along_worst_axis_1e-16_ohm_m2": 23.2}, "structure": {"cell": {"a": 4.508, "c": 7.138}, "sites": [["Ca", "1a", 0, 0, 0], ["Mg", "1b", 0, 0, 0.5], ["Ag", "2d", "1/3", "2/3", 0.3054], ["Al", "2d", "1/3", "2/3", 0.7033]], "relaxed_in": "r²SCAN", "starting_structure": "a calculated one from the Alexandria database"}, "ground_state": {"method": "r²SCAN", "program": "dft", "energy_above_hull_meV_per_atom": 69, "magnetic_order": "none"}, "notes_on_the_results": {"notes": ["The plasma frequency is 6.71 eV in the ab plane and 3.88 along c, with a root mean square of 5.92. On their own k-mesh, these sums have 0.39 states per eV and atom at the Fermi level.", "The resistivity times λ is 10.3 × 10⁻¹⁶ Ω m² in the ab plane and 23.2 along c, with a harmonic mean of 12.6."]}, "run_times": {"this_property": ["r²SCAN single point with band energies, 2 runs (6 atoms, 450 k-points): 13 s (bands at 80 k-points) and 23 s (bands at 211 k-points) on 4 vCPUs (AMD EPYC).", "r²SCAN single point with band energies, 3 runs (6 atoms, 450 k-points): from 9 s to 10 s (both of those: bands at 320 k-points) on 16 vCPUs (AMD EPYC), summing to 28 s.", "BoltzTraP2, band interpolation and Boltzmann transport, 3 runs (6 atoms, 5 bands): from 15 s (211 irreducible k-points) to 17 s (80 irreducible k-points) on 4 vCPUs (Intel Xeon), summing to 47 s.", "Together these used 13 vCPU-minutes."]}}